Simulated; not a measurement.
{"formula": "TlTiO(PO4)", "space_group": "Pna2_1", "property": "the electronic and static permittivities, Born charges and optical vibrations at Γ", "method": {"name": "the dielectric response, starting from the crystal as relaxed in revPBE", "program": "our DFT code", "run_in": "revPBE", "as_run": ["Our DFT code calculated the response to a field and the vibrations at Γ by perturbation theory in revPBE, for the relaxed crystal."], "by_quantity": ["birefringence: revPBE, of the electrons alone, at long wavelengths; in size", "refractive index: revPBE, of the electrons alone, at long wavelengths"], "in_general": "Perturbation theory gives the electronic permittivity and, except in most magnets, the Born charges. Where it can't take the ground state's functional, another stands in. Harmonic vibrations give the ions' part. Against measurements, r²SCAN's electronic permittivity was typically 5% off (HSE06's 2%), at worst 31% high or 66% low, and the top frequency 3%. Across 120 crystals, r²SCAN's static permittivity was typically 4% off below 20, and 21% above. Our DFT code gives the electrons' response and force constants. A repeat uses VASP. Our own scripts take slopes where runs give only forces or Berry phases, impose symmetry and sum rules, find the modes, and apply Gonze and Lee's formulas."}, "notes": ["Our DFT code calculated the response to a field and the vibrations at Γ by perturbation theory in revPBE, for the relaxed crystal."], "values": {"electronic_permittivity": 4.3, "static_permittivity": 24.8, "refractive_index": 2.073, "birefringence": 0.058, "lowest_optical_vibration_at_Γ_in_cm⁻¹": 24, "highest_vibration_at_Γ_without_the_longitudinal_shift_in_cm⁻¹": 1034, "highest_vibration_at_Γ_with_the_longitudinal_shift_in_cm⁻¹": 1049}, "structure": {"cell": {"a": 13.261, "b": 6.645, "c": 10.785}, "sites": [["Tl", "4a", 0.1017, 0.1977, 0], ["Tl", "4a", 0.1166, 0.7881, 0.2467], ["Ti", "4a", 0.131, 0.4979, 0.5735], ["Ti", "4a", 0.2455, 0.7672, 0.8229], ["P", "4a", 0.0004, 0.3393, 0.3142], ["P", "4a", 0.1814, 0.0044, 0.5631], ["O", "4a", 0.0154, 0.5376, 0.6908], ["O", "4a", 0.0147, 0.4856, 0.4244], ["O", "4a", 0.0951, 0.7965, 0.8361], ["O", "4a", 0.0972, 0.2088, 0.2947], ["O", "4a", 0.1163, 0.1943, 0.5907], ["O", "4a", 0.1165, 0.8155, 0.5331], ["O", "4a", 0.2224, 0.4578, 0.4335], ["O", "4a", 0.2225, 0.5491, 0.6864], ["O", "4a", 0.2492, 0.4605, 0.1774], ["O", "4a", 0.2484, 0.5468, 0.9484]], "relaxed_in": "revPBE", "starting_structure": "a measured one from the Crystallography Open Database"}, "notes_on_the_results": {"notes": ["Electronic permittivity ε∞, with the ions held: 4.19 along a, 4.28 along b and 4.43 along c, with a mean of 4.30. Well below the gap and above the vibrations, the mean gives a refractive index of 2.073, and the birefringence is 0.058.", "Born charges in e, as means over directions, with their range over an element's sites: Tl +1.79, Ti +5.54 to +5.85, P +4.26 to +4.38, O −2.77 to −2.12.", "Static permittivity, with the ions free and the cell held: 21.5 along a, 23.3 along b and 29.7 along c, with a mean of 24.8. Of the 20.5 that the ions add to the mean, 1.67 comes from the vibration at 40 cm⁻¹ (kinetic energy 55% Tl, 23% O and 14% Ti). The lowest vibration that adds 0.1 or more is at 27 cm⁻¹ (92% Tl), and adds 0.60. The polar vibrations' mean frequency, weighted by what each adds and taken over inverse squares, is 76 cm⁻¹.", "Optical vibrations at Γ, without the longitudinal shift, run from 24 to 1034 cm⁻¹, and number 189. The lowest one's kinetic energy is 98% Tl, and the highest one's 63% O and 35% P. With the field that a long polar wave brings, the highest frequency in any direction is 1049 cm⁻¹."]}, "run_times": {"this_calculation": ["Our DFT code, revPBE DFPT Γ-point phonons, permittivity and Born charges with their ground state (64 atoms, 16 k-points, further k-points of its own for the field's response): 15 min on 16 vCPUs (Intel Xeon)."]}}